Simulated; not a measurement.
{"formula": "SrPuO2Br", "space_group": "P2_1/m", "property": "electric field gradients and quadrupole couplings", "method": {"name": "r²SCAN+U (U = 1 eV on Pu)", "program": "dft", "known_error": "In our tests on 74 crystals, none a known magnet or with a U, 83 quadrupole couplings lay typically 10% from the measured ones, but small ones can be far off, and in four salts with nearly degenerate d orbitals Fe's Mössbauer splittings were mostly 1.6 to 3 times too large."}, "notes": ["The gradients are for atoms at rest. Vzz is the tensor's principal value of largest size. A coupling is the size of eQVzz/h, for the isotope's tabulated quadrupole moment Q (Stone, IAEA, INDC(NDS)-0833, 2021). A site's number counts its element's sites in the structure's order.", "Spin–orbit coupling is left out, which can move the gradients at and beside Pu. In our tests it moved some heavy elements' by next to nothing, and Bi's in Bi₂Se₃ by over half.", "The gradients are those of the magnetic state, whose order, uneven filling of the orbitals or slight distortion can give a site a gradient or an asymmetry that the structure's symmetry forbids. Where it makes a site's atoms differ, the largest is given. An NQR line leaves out the hyperfine field of that order, which would split it.", "The remaining notes are on the crystal's structure and ground state.", "With spin–orbit coupling a gap in r²SCAN+U is usually too narrow, so it needn't be nearer the real one than the gap without.", "r²SCAN+U can choose the wrong magnetic order, or give one to a crystal that really has none."], "caution": "The crystal's structure or ground state is in some doubt; see the notes after the results.", "structure": {"cell": {"a": 6.99, "b": 4.299, "c": 8.042, "beta": 107.41}, "sites": [["Sr", "2e", 0.1663, 0.25, 0.4208], ["Pu", "2e", 0.1613, 0.25, 0.9161], ["O", "2e", 0.9635, 0.25, 0.0979], ["O", "2e", 0.9936, 0.25, 0.643], ["Br", "2e", 0.5399, 0.25, 0.2574]], "relaxed_in": "r²SCAN+U (U = 1 eV on Pu)", "starting_structure": "a calculated one from the Alexandria database"}, "values": {"sites": {"Sr": {"Vzz_1e21_V_per_m2": 7.34, "asymmetry": 0.61, "isotope": "87Sr", "quadrupole_coupling_size_MHz": 54.2, "highest_NQR_line_MHz": 8.75}, "Pu": {"Vzz_1e21_V_per_m2": null}, "O1": {"Vzz_1e21_V_per_m2": 0.68, "asymmetry": 0.59, "isotope": "17O", "quadrupole_coupling_size_MHz": 0.424, "highest_NQR_line_MHz": 0.12}, "O2": {"Vzz_1e21_V_per_m2": 1.87, "asymmetry": 0.23, "isotope": "17O", "quadrupole_coupling_size_MHz": 1.16, "highest_NQR_line_MHz": 0.344}, "Br": {"Vzz_1e21_V_per_m2": 3.55, "asymmetry": 0.18, "Vzz_axis": "at 46° to its shortest bond (to Pu)", "isotope": "79Br", "quadrupole_coupling_size_MHz": 26.5, "highest_NQR_line_MHz": 13.3}}}, "ground_state": {"method": "r²SCAN+U", "program": "dft", "energy_above_hull_meV_per_atom": 46, "magnetic_order": "antiferromagnetic"}, "notes_on_the_results": {"notes": ["In 10²¹ V/m², Vzz comes out as +30.2 (asymmetry 0.42) at Pu. That isn't given as a value, since the f shell may be partly filled, and this calculation can't be relied on for which of its orbitals are filled.", "By Löwdin's projections, Br's p orbital along the axis of Vzz holds 1.79 electrons, and the two across it 1.80 each on average. These counts move charge from anions to cations, so they compare only between sites with like neighbours, and to about 0.03 electron. In our tests an imbalance of under 0.2 electron followed the gradient poorly.", "The remaining notes are on the crystal's structure and ground state.", "The ground state's moments on plutonium are the spins alone, without the orbital moments that spin–orbit coupling brings. The real moments on plutonium, and their order, may be quite different, or they may vanish.", "An order of the f orbitals shifts atoms by up to 0.05 Å, which is averaged out in the structure that is given.", "The electrons with a U may settle in several states, and this is the lowest that a search found in this cell."]}, "run_times": {"this_property": ["r²SCAN+U single point with electric field gradients (20 atoms, 84 k-points, spin-polarised): 72 s on 16 vCPUs (Intel Xeon).", "r²SCAN+U single point (20 atoms, 84 k-points, spin-polarised): 92 s on 16 vCPUs (Intel Xeon).", "Together these used 44 vCPU-minutes."]}}